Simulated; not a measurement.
{"material": "amorphous Ta₀.₆Si₀.₄O₂.₃ on GaN", "family": "amorphous insulators on GaN and silicon carbide", "design": {"channel": "GaN", "host": "Ta", "guest": "Si", "share": 0.4, "nitrogen": 0}, "what": "one cell of amorphous Ta₀.₆Si₀.₄O₂.₃", "formula": "Ta18O69Si12", "method": "Quenched from the melt with the learned potential PET-MAD, which also gave the vibrations, and relaxed with its cell in r²SCAN (our DFT code). The gap with vibrations is from one snapshot, so its difference from the gap at rest is noisy. A gap is at Γ. It passes over one filled level for every 20 anions, and up to as many empty ones that are spread over fewer than ten atoms. The optical permittivity is from r²SCAN in VASP.", "check_against_measurements": {"summary": "Barriers for holes were compared with 18 photoemission values from three groups, mostly of simple oxides on GaN. A change of insulator within one group's values was 0.63 eV off, against 1.03 eV for predicting no change, but among the metal oxides alone it was hardly better than predicting no change. Barriers for electrons failed the same check (1.6 eV off, no better than no change), and oxynitrides, the interface's own dipole and the other properties are unchecked.", "properties": {"barrier for holes": {"bar": "missed, with an error in a change of 0.63 eV, where 0.5 was allowed and predicting no change gives 1.03", "least_change_taken_as_resolved": "0.65 eV"}}, "failed": {"barrier for electrons": "an error in a change of 1.63 eV, against a bar of 0.50 and 1.60 for predicting no change"}}, "known_limit": "Against 12 measured cases on GaN and SiC, ten of this method's conduction edges were within about 0.8 eV, as often high as low. MgO's was about 3 eV too low, and that of an oxide of Al and Ti 1.5 eV too high. So a change in the barrier for electrons between insulators was no better than predicting none.", "caveats": ["By our own rule, a cell is partly crystallised if its cations' strongest Bragg peak is over half a perfect crystal's. Glassy ones have 0.15 to 0.4 of it, and some lie between.", "The hybrid's gaps of these glasses can miss those of real films by about 2 eV either way. Silica's is 9.9 eV against a measured 8.9 (Afanas'ev and Stesmans, 2000), and MgO's barriers on GaN are 2.3 eV for holes and 0.1 for electrons, against a measured 1.2 and 2.8 (Supardan and colleagues, 2019)."], "quench_ps": 13.8, "partly_crystallised": false, "density_g_cm3": 5.148, "optical_permittivity_zz": 3.117, "gap_ev": {"r2scan": 4.357, "hse06": 5.474, "dielectric_dependent_pbe0": 6.931, "dielectric_dependent_pbe0_with_vibrations": 6.562}, "cations": {"Si": {"anions_around": 4.0, "median_bond_angstrom": 1.625}, "Ta": {"anions_around": 5.444, "median_bond_angstrom": 1.931}}, "largest_force_left_ev_angstrom": 0.054, "structure_from_learned_potential": {"lattice_angstrom": [[11.44, 0.0, 0.0], [0.0, 11.44, 0.0], [0.0, 0.0, 11.44]], "sites_fractional": [["O", 0.6389, 0.9303, 0.0274], ["Si", 0.3231, 0.7766, 0.0031], ["Ta", 0.4046, 0.948, 0.6433], ["O", 0.963, 0.6126, 0.0391], ["O", 0.348, 0.4842, 0.3067], ["O", 0.3583, 0.3014, 0.666], ["O", 0.9513, 0.4127, 0.9256], ["Si", 0.4763, 0.2358, 0.6145], ["O", 0.8641, 0.0369, 0.8779], ["O", 0.3656, 0.7003, 0.4079], ["Ta", 0.0146, 0.0129, 0.4428], ["O", 0.839, 0.1788, 0.0632], ["O", 0.7712, 0.402, 0.0725], ["O", 0.2742, 0.0379, 0.6981], ["O", 0.9582, 0.1789, 0.5021], ["Ta", 0.8963, 0.7648, 0.0659], ["O", 0.0772, 0.1111, 0.0637], ["O", 0.2476, 0.4973, 0.7723], ["Ta", 0.783, 0.1644, 0.4701], ["O", 0.243, 0.3191, 0.1838], ["O", 0.2736, 0.0925, 0.1829], ["Ta", 0.5863, 0.8088, 0.14], ["O", 0.9533, 0.7515, 0.2253], ["O", 0.0916, 0.1147, 0.3313], ["Ta", 0.7363, 0.058, 0.9947], ["O", 0.4525, 0.8791, 0.7804], ["O", 0.852, 0.9893, 0.4398], ["O", 0.7981, 0.2853, 0.7903], ["Ta", 0.9973, 0.9986, 0.9653], ["O", 0.9653, 0.4024, 0.4567], ["Si", 0.8461, 0.6785, 0.5282], ["O", 0.6471, 0.0762, 0.4333], ["O", 0.483, 0.696, 0.2114], ["O", 0.3444, 0.5258, 0.1026], ["O", 0.0766, 0.9925, 0.5917], ["O", 0.5922, 0.2657, 0.6878], ["O", 0.1591, 0.4921, 0.9877], ["Ta", 0.4937, 0.7119, 0.8243], ["O", 0.7308, 0.7353, 0.1107], ["O", 0.5339, 0.888, 0.5334], ["O", 0.272, 0.7455, 0.129], ["Ta", 0.8446, 0.2989, 0.1826], ["Si", 0.03, 0.5289, 0.9481], ["O", 0.161, 0.6471, 0.6232], ["O", 0.6227, 0.1645, 0.0781], ["Ta", 0.6652, 0.9103, 0.4429], ["Si", 0.1262, 0.5489, 0.7196], ["O", 0.6389, 0.8661, 0.2917], ["Ta", 0.1341, 0.1941, 0.1932], ["O", 0.4219, 0.134, 0.9711], ["O", 0.6576, 0.1131, 0.8522], ["Ta", 0.063, 0.3114, 0.5575], ["O", 0.808, 0.4268, 0.293], ["O", 0.7601, 0.1217, 0.634], ["Ta", 0.5167, 0.2704, 0.012], ["O", 0.0432, 0.5977, 0.8225], ["O", 0.8059, 0.1922, 0.3029], ["O", 0.4712, 0.0964, 0.6039], ["O", 0.0598, 0.4369, 0.6619], ["O", 0.7563, 0.7824, 0.4953], ["Ta", 0.3259, 0.6458, 0.2563], ["Si", 0.7019, 0.1911, 0.7421], ["O", 0.9665, 0.6918, 0.4532], ["Ta", 0.3164, 0.5012, 0.9229], ["O", 0.1588, 0.6658, 0.3126], ["Si", 0.1367, 0.0641, 0.7031], ["O", 0.8621, 0.9452, 0.0731], ["Ta", 0.3152, 0.672, 0.5623], ["Si", 0.3372, 0.367, 0.5381], ["O", 0.0893, 0.0205, 0.8276], ["Si", 0.3527, 0.409, 0.1869], ["Si", 0.039, 0.7378, 0.3375], ["Ta", 0.3668, 0.022, 0.0743], ["O", 0.0692, 0.8751, 0.3743], ["O", 0.3339, 0.5058, 0.5411], ["O", 0.7709, 0.5463, 0.8342], ["O", 0.4644, 0.9389, 0.1668], ["Si", 0.7888, 0.6834, 0.7958], ["O", 0.7906, 0.5532, 0.4932], ["O", 0.8447, 0.7573, 0.8995], ["Ta", 0.7848, 0.4023, 0.9067], ["O", 0.374, 0.3529, 0.9438], ["O", 0.4556, 0.3028, 0.4852], ["O", 0.1047, 0.1996, 0.6764], ["O", 0.8564, 0.6871, 0.6705], ["Si", 0.8281, 0.4326, 0.431], ["O", 0.4724, 0.3385, 0.1577], ["O", 0.4351, 0.6743, 0.6727], ["O", 0.0078, 0.3052, 0.1903], ["O", 0.3003, 0.8423, 0.574], ["O", 0.4759, 0.5598, 0.8794], ["O", 0.7549, 0.3253, 0.4929], ["O", 0.4716, 0.7735, 0.9951], ["O", 0.651, 0.7261, 0.7865], ["O", 0.2867, 0.9134, 0.9815], ["O", 0.6168, 0.3558, 0.9185], ["O", 0.2094, 0.3223, 0.485], ["O", 0.2991, 0.691, 0.8955], ["O", 0.0382, 0.8449, 0.9994]]}, "structure_after_r2scan": {"lattice_angstrom": [[11.39, -0.031, 0.297], [-0.031, 11.597, 0.118], [0.297, 0.118, 11.481]], "sites_fractional": [["O", 0.6322, 0.9328, 0.0247], ["Si", 0.3371, 0.7888, 0.0072], ["Ta", 0.4078, 0.9436, 0.6423], ["O", 0.9477, 0.6096, 0.0369], ["O", 0.3408, 0.4832, 0.3074], ["O", 0.3571, 0.2957, 0.6744], ["O", 0.9488, 0.4087, 0.9321], ["Si", 0.4791, 0.2313, 0.6257], ["O", 0.8684, 0.0543, 0.8855], ["O", 0.3549, 0.6955, 0.4086], ["Ta", 0.0198, 0.0109, 0.4315], ["O", 0.7899, 0.1833, 0.0818], ["O", 0.7639, 0.4079, 0.0811], ["O", 0.2713, 0.0346, 0.68], ["O", 0.9673, 0.1759, 0.4912], ["Ta", 0.8934, 0.7628, 0.065], ["O", 0.0796, 0.102, 0.0498], ["O", 0.2516, 0.5121, 0.7763], ["Ta", 0.7909, 0.164, 0.4777], ["O", 0.2275, 0.3272, 0.1877], ["O", 0.2894, 0.111, 0.152], ["Ta", 0.5794, 0.8096, 0.1444], ["O", 0.9494, 0.7503, 0.2219], ["O", 0.0985, 0.1103, 0.3129], ["Ta", 0.7342, 0.0587, 0.9961], ["O", 0.4548, 0.876, 0.7774], ["O", 0.8569, 0.9884, 0.4372], ["O", 0.7976, 0.3005, 0.7909], ["Ta", 0.0017, 0.9922, 0.9601], ["O", 0.973, 0.404, 0.4711], ["Si", 0.8427, 0.6778, 0.5292], ["O", 0.6568, 0.0727, 0.4473], ["O", 0.4835, 0.6914, 0.2155], ["O", 0.3338, 0.5309, 0.1054], ["O", 0.0783, 0.986, 0.5776], ["O", 0.591, 0.2691, 0.6967], ["O", 0.1508, 0.5032, 0.991], ["Ta", 0.4966, 0.7114, 0.8208], ["O", 0.7287, 0.7391, 0.1095], ["O", 0.5304, 0.8879, 0.5249], ["O", 0.2793, 0.7509, 0.1317], ["Ta", 0.8394, 0.306, 0.1882], ["Si", 0.0217, 0.5277, 0.949], ["O", 0.1606, 0.6367, 0.6168], ["O", 0.5541, 0.1374, 0.0838], ["Ta", 0.6703, 0.9092, 0.4384], ["Si", 0.1275, 0.5427, 0.7197], ["O", 0.6452, 0.8717, 0.2884], ["Ta", 0.1387, 0.1895, 0.1739], ["O", 0.4093, 0.147, 0.9326], ["O", 0.66, 0.1257, 0.8619], ["Ta", 0.0697, 0.306, 0.5615], ["O", 0.8279, 0.4288, 0.3015], ["O", 0.7669, 0.132, 0.6438], ["Ta", 0.4932, 0.2721, 0.9985], ["O", 0.0362, 0.5901, 0.819], ["O", 0.8039, 0.2002, 0.3113], ["O", 0.4818, 0.0935, 0.6202], ["O", 0.0763, 0.4227, 0.6708], ["O", 0.7513, 0.7785, 0.4965], ["Ta", 0.3195, 0.6443, 0.2561], ["Si", 0.7045, 0.2041, 0.7487], ["O", 0.9634, 0.6947, 0.4498], ["Ta", 0.3122, 0.5158, 0.9272], ["O", 0.1518, 0.6636, 0.3058], ["Si", 0.1326, 0.0517, 0.6898], ["O", 0.8583, 0.9439, 0.0666], ["Ta", 0.3215, 0.6648, 0.5667], ["Si", 0.346, 0.3621, 0.5457], ["O", 0.0835, 0.9969, 0.812], ["Si", 0.3415, 0.4118, 0.1877], ["Si", 0.0347, 0.7396, 0.3303], ["Ta", 0.4071, 0.0376, 0.0654], ["O", 0.069, 0.8747, 0.3602], ["O", 0.3462, 0.4992, 0.5465], ["O", 0.7743, 0.5542, 0.8469], ["O", 0.4581, 0.9273, 0.1746], ["Si", 0.794, 0.6884, 0.7991], ["O", 0.793, 0.5506, 0.4997], ["O", 0.8527, 0.7644, 0.8946], ["Ta", 0.7815, 0.4086, 0.9143], ["O", 0.3605, 0.3646, 0.9467], ["O", 0.4657, 0.2964, 0.4948], ["O", 0.0951, 0.1858, 0.6739], ["O", 0.858, 0.6866, 0.6691], ["Si", 0.8372, 0.4318, 0.4411], ["O", 0.4569, 0.3391, 0.1489], ["O", 0.4454, 0.6701, 0.6724], ["O", 0.0007, 0.2881, 0.1669], ["O", 0.305, 0.83, 0.5868], ["O", 0.4765, 0.5609, 0.8803], ["O", 0.7612, 0.3233, 0.5003], ["O", 0.4838, 0.7687, 0.9957], ["O", 0.6574, 0.7301, 0.788], ["O", 0.3188, 0.9254, 0.9838], ["O", 0.616, 0.3543, 0.9257], ["O", 0.2203, 0.3176, 0.4911], ["O", 0.3077, 0.7023, 0.9025], ["O", 0.0412, 0.842, 0.0036]]}, "run_times": ["r²SCAN and HSE06 on the channel's crystal in our DFT code (4 atoms): 11 s on 16 vCPUs (Intel Xeon).", "melt, quench and vibrations of the glass with PET-MAD, 6 runs (99 atoms): 1,942 to 2,043 s each on 4 vCPUs (AMD EPYC).", "r²SCAN relaxation of the glass in our DFT code, 6 runs (99 atoms): 217 to 488 s each on 16 vCPUs (AMD EPYC, Intel Xeon).", "levels of the glass in our DFT code, once with HSE06 and twice with dielectric-dependent PBE0, 6 runs (99 atoms): 219 to 528 s each on 16 vCPUs (AMD EPYC, Intel Xeon).", "melt and quench of the insulator on the channel with PET-MAD, 10 runs (286 atoms): 1,138 to 2,515 s each on 16 vCPUs (AMD EPYC).", "r²SCAN relaxation of the stack in our DFT code, 10 runs (376 atoms): 406 to 1,459 s each on 16 vCPUs (AMD EPYC, Intel Xeon)."]}